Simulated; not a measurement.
{"material": "amorphous Zr₀.₈Ta₀.₂O₂.₁ on monolayer WSe₂", "family": "amorphous insulators on monolayer channels", "design": {"channel": "WSe2", "host": "Zr", "guest": "Ta", "share": 0.2, "nitrogen": 0}, "what": "one periodic stack of amorphous Zr₀.₈Ta₀.₂O₂.₁ and monolayer WSe₂, with two interfaces", "formula": "Ta8W12Zr32H8O88Se24", "method": "A stack is periodic, with one perfect trigonal prismatic sheet of 12 formula units between the two faces of a film of the insulator. The film was melted and quenched alone by the learned potential PET-MAD, with every mass set to 25 u, and four hydrogens on each face, which extra anions balance (two H₂O in an oxide). Restraints kept it within 21 Å, the anions apart, and each hydrogen on an anion near its face. That potential, with D3's dispersion, laid the sheet on the film and set the stack's height. Then r²SCAN+rVV10 relaxed its atoms for up to about eight steps at Γ, and r²SCAN at one other k-point lined up the sheet and the film's middle by the potentials at their atoms. The insulator's edges are medians over 6 cells of the glass alone, which PET-MAD quenched and r²SCAN relaxed. They are from PBE0 with 1/ε∞ of exact exchange, in one snapshot of PET-MAD's zero-point and 300 K vibrations. The sheet is cut from the 2H crystal, as r²SCAN+rVV10 relaxes that. Its edges are the free sheet's in HSE06, each moved as spin–orbit coupling moves r²SCAN's. The code is our DFT code, but for the crystal, the spin–orbit shifts and the glass's ε∞, which are VASP's.", "check_against_measurements": {"summary": "This method failed its check, against 20 barriers for holes by photoemission on MoS₂ and WS₂ of one or more layers. A change of insulator was 1.31 eV off (root mean square), where 0.5 was allowed and predicting no change gives 1.28. The values were 1.0 eV off, and the worst, one each of TiO₂ and ZnO, 2.5 eV. Three changes of channel on silica were 0.95 eV off, against 0.57. Six conduction edges by internal photoemission were from 0.4 eV too low to 1.4 eV too high. These figures are from before hydrogen was tethered to the anions in the melt. The channel's gap, which the barrier for electrons subtracts, is unchecked, as are the density, the permittivity and the bonds.", "properties": {}}, "caveats": ["The barriers rest on the dipoles of the film's faces, which the potential and the assumed amount of hydrogen set, and the standard errors leave that out. The potential feels no long-range field, and nothing keeps a film unpolarised. So a stack's barriers are for the film's middle, between faces whose own can differ by 2 eV. An insulator that is grown on a sheet may meet it quite differently, and its screening of the sheet's gap isn't included.", "A stack has a gap if r²SCAN gives it over 0.3 eV at its one k-point. The others are averaged in, and the mean is unsound if they are the majority.", "By our own rule, a cell is partly crystallised if its cations' strongest Bragg peak is over half a perfect crystal's. Glassy ones have 0.15 to 0.4 of it, and some lie between.", "The hybrid's gaps of these glasses can miss those of real films by about 2 eV either way. Silica's is 9.9 eV against a measured 8.9 (Afanas'ev and Stesmans, 2000).", "The quick quench leaves defects in some films, such as molecules of water, or silicon with under four anions."], "this_stack": {"electron_barrier_ev": 0.819, "hole_barrier_ev": 2.968, "r2scan_gap_at_one_k_point_ev": 2.292}, "mean_of_all_stacks": {"electron_barrier_ev": 0.844, "hole_barrier_ev": 2.943, "percent_with_a_gap": 100.0}, "partly_crystallised": false, "strongest_bragg_peak_of_the_cations": 0.283, "closest_pair_across_without_hydrogen": {"atoms": "Se–O", "angstrom": 3.04}, "hydrogens_on_no_anion": 0, "oxygens_with_two_or_more_hydrogens": 2, "quench_ps": 14.7, "structure_from_learned_potential": {"lattice_angstrom": [[11.424, 0.0, 0.0], [-5.712, 9.894, 0.0], [0.0, 0.0, 25.221]], "sites_fractional": [["W", 0.1504, 0.6605, 0.0649], ["Se", 0.8161, 0.3271, 1.0], ["Se", 0.817, 0.3273, 0.1315], ["W", 0.3184, 0.9941, 0.065], ["Se", 0.9827, 0.6596, 0.9992], ["Se", 0.9836, 0.66, 0.1309], ["W", 0.15, 0.1631, 0.0648], ["Se", 0.8161, 0.8268, 0.9989], ["Se", 0.8156, 0.8268, 0.1312], ["W", 0.3174, 0.4934, 0.0647], ["Se", 0.9828, 0.1606, 0.9987], ["Se", 0.983, 0.1607, 0.1311], ["W", 0.4843, 0.8272, 0.0646], ["Se", 0.1499, 0.4935, 0.9991], ["Se", 0.1508, 0.4939, 0.1307], ["W", 0.4835, 0.3275, 0.0651], ["Se", 0.1474, 0.9924, 0.0007], ["Se", 0.1496, 0.995, 0.1294], ["W", 0.6497, 0.6601, 0.065], ["Se", 0.3173, 0.3271, 0.9984], ["Se", 0.3168, 0.3276, 0.131], ["W", 0.8164, 0.9937, 0.0649], ["Se", 0.4839, 0.6602, 0.9986], ["Se", 0.4832, 0.6603, 0.1309], ["W", 0.6502, 0.1604, 0.0656], ["Se", 0.3168, 0.827, 0.999], ["Se", 0.3182, 0.8272, 0.1303], ["W", 0.8158, 0.4935, 0.0655], ["Se", 0.4853, 0.1613, 0.9996], ["Se", 0.4832, 0.1605, 0.1312], ["W", 0.9803, 0.8248, 0.0653], ["Se", 0.6504, 0.4937, 0.9989], ["Se", 0.6495, 0.4938, 0.1314], ["W", 0.9832, 0.3268, 0.0652], ["Se", 0.6508, 0.9946, 0.9989], ["Se", 0.6498, 0.9932, 0.1312], ["O", 0.3899, 0.0182, 0.6128], ["O", 0.9385, 0.5234, 0.746], ["O", 0.1677, 0.2379, 0.7431], ["Zr", 0.7058, 0.9648, 0.6788], ["O", 0.3797, 0.1606, 0.8017], ["Zr", 0.3373, 0.7317, 0.8098], ["O", 0.7975, 0.8532, 0.6533], ["O", 0.8137, 0.8803, 0.3943], ["O", 0.2428, 0.37, 0.4625], ["Ta", 0.9824, 0.8371, 0.8154], ["O", 0.5436, 0.4625, 0.6934], ["O", 0.742, 0.0246, 0.7627], ["O", 0.4332, 0.1167, 0.2609], ["O", 0.6226, 0.8759, 0.6006], ["O", 0.5464, 0.6441, 0.5588], ["O", 0.9424, 0.3043, 0.7862], ["Zr", 0.8154, 0.0162, 0.4595], ["O", 0.6133, 0.3544, 0.4738], ["Zr", 0.1626, 0.6332, 0.5053], ["Zr", 0.7496, 0.786, 0.5758], ["Ta", 0.7841, 0.5867, 0.323], ["Zr", 0.2106, 0.3701, 0.5407], ["Ta", 0.5059, 0.5961, 0.7253], ["O", 0.3232, 0.4752, 0.3452], ["Zr", 0.3652, 0.9815, 0.5346], ["O", 0.8792, 0.8509, 0.7545], ["O", 0.3424, 0.0869, 0.6969], ["Zr", 0.2198, 0.0959, 0.7586], ["O", 0.3798, 0.7984, 0.5298], ["O", 0.2739, 0.5598, 0.5607], ["Zr", 0.5912, 0.1699, 0.4387], ["Zr", 0.9598, 0.3434, 0.4417], ["O", 0.8395, 0.1874, 0.5032], ["O", 0.5461, 0.0346, 0.5028], ["O", 0.2635, 0.3021, 0.623], ["Ta", 0.2775, 0.5994, 0.3696], ["O", 0.3545, 0.7662, 0.6413], ["O", 0.9692, 0.4791, 0.6234], ["O", 0.227, 0.6844, 0.3195], ["O", 0.6587, 0.304, 0.7066], ["O", 0.2436, 0.6997, 0.7345], ["Zr", 0.4585, 0.262, 0.3081], ["O", 0.0495, 0.9348, 0.4377], ["O", 0.7009, 0.574, 0.5962], ["Ta", 0.5676, 0.1781, 0.6538], ["O", 0.5916, 0.7879, 0.7247], ["O", 0.0759, 0.7097, 0.5512], ["O", 0.3072, 0.0624, 0.8974], ["O", 0.0373, 0.0893, 0.338], ["O", 0.4036, 0.9245, 0.7707], ["O", 0.3989, 0.1336, 0.4831], ["Zr", 0.0754, 0.579, 0.6907], ["O", 0.4863, 0.2727, 0.6176], ["Zr", 0.2746, 0.1266, 0.6242], ["O", 0.0998, 0.0539, 0.6686], ["O", 0.9784, 0.1772, 0.4224], ["O", 0.2531, 0.184, 0.4216], ["O", 0.4457, 0.5939, 0.6497], ["Zr", 0.0785, 0.2415, 0.668], ["O", 0.8784, 0.1333, 0.6688], ["O", 0.6493, 0.6189, 0.7709], ["O", 0.8817, 0.3225, 0.8798], ["O", 0.8342, 0.4399, 0.5385], ["O", 0.9378, 0.5826, 0.293], ["O", 0.1837, 0.8601, 0.2331], ["O", 0.1436, 0.2891, 0.8529], ["Zr", 0.5032, 0.4667, 0.6089], ["O", 0.1599, 0.91, 0.3528], ["Zr", 0.1755, 0.2757, 0.3769], ["O", 0.2841, 0.2433, 0.3209], ["O", 0.3545, 0.5342, 0.7686], ["O", 0.1228, 0.776, 0.6626], ["Zr", 0.1061, 0.7594, 0.2982], ["O", 0.6341, 0.8143, 0.4661], ["Zr", 0.8847, 0.3031, 0.5699], ["Zr", 0.3224, 0.8837, 0.6937], ["O", 0.5228, 0.7651, 0.8291], ["Zr", 0.892, 0.5979, 0.5927], ["O", 0.5496, 0.0132, 0.6828], ["Zr", 0.0315, 0.8614, 0.5162], ["Zr", 0.4871, 0.8586, 0.4498], ["O", 0.1932, 0.0233, 0.5569], ["O", 0.0059, 0.6937, 0.8387], ["Zr", 0.9388, 0.4924, 0.8252], ["Zr", 0.9685, 0.8377, 0.6814], ["O", 0.4625, 0.4416, 0.2629], ["Zr", 0.709, 0.8401, 0.8044], ["O", 0.8572, 0.6274, 0.679], ["Zr", 0.6243, 0.6942, 0.3961], ["O", 0.4767, 0.7364, 0.3787], ["O", 0.848, 0.6777, 0.5093], ["O", 0.8126, 0.0221, 0.8578], ["O", 0.1117, 0.8881, 0.7489], ["O", 0.0034, 0.5588, 0.4514], ["O", 0.106, 0.4312, 0.3843], ["O", 0.8004, 0.6122, 0.3958], ["Zr", 0.4219, 0.3348, 0.4626], ["Ta", 0.4403, 0.7213, 0.5902], ["O", 0.0396, 0.2658, 0.5881], ["O", 0.3971, 0.3725, 0.5386], ["Ta", 0.7958, 0.1494, 0.8212], ["O", 0.4741, 0.206, 0.3838], ["Zr", 0.2735, 0.015, 0.4177], ["Zr", 0.1522, 0.3866, 0.7869], ["O", 0.8272, 0.7979, 0.853], ["O", 0.0596, 0.4215, 0.5127], ["O", 0.1537, 0.5487, 0.8254], ["O", 0.5292, 0.5163, 0.4283], ["O", 0.3355, 0.8488, 0.8663], ["O", 0.9304, 0.7945, 0.3087], ["O", 0.6596, 0.6526, 0.3192], ["O", 0.4224, 0.9692, 0.4085], ["Zr", 0.7262, 0.4917, 0.738], ["Zr", 0.4332, 0.0367, 0.8352], ["O", 0.2108, 0.8681, 0.4798], ["Zr", 0.8039, 0.5098, 0.465], ["O", 0.7501, 0.4472, 0.8116], ["O", 0.6608, 0.4101, 0.3066], ["O", 0.2864, 0.6751, 0.4401], ["O", 0.7025, 0.2065, 0.6073], ["O", 0.9441, 0.8061, 0.5963], ["O", 0.1161, 0.4198, 0.7007], ["O", 0.6721, 0.0381, 0.4212], ["O", 0.8773, 0.9313, 0.5224], ["O", 0.7862, 0.3291, 0.4204], ["O", 0.6322, 0.1354, 0.8414], ["Ta", 0.9842, 0.9249, 0.3649], ["O", 0.1097, 0.0161, 0.834], ["H", 0.5375, 0.5285, 0.2752], ["H", 0.3567, 0.0327, 0.2492], ["H", 0.1521, 0.9021, 0.2081], ["H", 0.3849, 0.4377, 0.281], ["H", 0.119, 0.1956, 0.8576], ["H", 0.2683, 0.985, 0.9208], ["H", 0.9621, 0.3269, 0.8946], ["H", 0.229, 0.0565, 0.877]]}, "structure_after_r2scan": {"lattice_angstrom": [[11.424, 0.0, 0.0], [-5.712, 9.894, 0.0], [0.0, 0.0, 25.221]], "sites_fractional": [["W", 0.131, 0.6666, 0.0637], ["Se", 0.7967, 0.3334, 0.9984], ["Se", 0.7982, 0.3334, 0.131], ["W", 0.2988, 0.0002, 0.0639], ["Se", 0.9635, 0.6656, 0.9976], ["Se", 0.9649, 0.6665, 0.1305], ["W", 0.1311, 0.1687, 0.0638], ["Se", 0.7974, 0.8329, 0.9972], ["Se", 0.7971, 0.833, 0.1303], ["W", 0.2983, 0.4998, 0.0634], ["Se", 0.9643, 0.1673, 0.9973], ["Se", 0.964, 0.1668, 0.1301], ["W", 0.4655, 0.8331, 0.063], ["Se", 0.1306, 0.4997, 0.9974], ["Se", 0.1317, 0.5002, 0.1299], ["W", 0.4645, 0.3334, 0.0643], ["Se", 0.1288, 0.9993, 0.9987], ["Se", 0.1305, 0.0007, 0.129], ["W", 0.6312, 0.6668, 0.0637], ["Se", 0.2986, 0.3332, 0.9973], ["Se", 0.2977, 0.334, 0.1303], ["W", 0.7983, 0.9998, 0.0636], ["Se", 0.465, 0.6661, 0.9969], ["Se", 0.4643, 0.6666, 0.1297], ["W", 0.6319, 0.1667, 0.0647], ["Se", 0.2975, 0.8329, 0.9975], ["Se", 0.3001, 0.8328, 0.1292], ["W", 0.7978, 0.4998, 0.0645], ["Se", 0.4673, 0.1681, 0.9986], ["Se", 0.4644, 0.1664, 0.1306], ["W", 0.9622, 0.8314, 0.064], ["Se", 0.6314, 0.4996, 0.9979], ["Se", 0.631, 0.5004, 0.1306], ["W", 0.9639, 0.3332, 0.064], ["Se", 0.6323, 0.0013, 0.9973], ["Se", 0.6313, 0.9986, 0.13], ["O", 0.3943, 0.0178, 0.6131], ["O", 0.9425, 0.5214, 0.7455], ["O", 0.1745, 0.2357, 0.7416], ["Zr", 0.7098, 0.9628, 0.6789], ["O", 0.3841, 0.1559, 0.8034], ["Zr", 0.3412, 0.7263, 0.8103], ["O", 0.8014, 0.8522, 0.6523], ["O", 0.8198, 0.8818, 0.3948], ["O", 0.2585, 0.3773, 0.4606], ["Ta", 0.9881, 0.8327, 0.8145], ["O", 0.5481, 0.4619, 0.6931], ["O", 0.7498, 0.0211, 0.7623], ["O", 0.4406, 0.1158, 0.2656], ["O", 0.6235, 0.8727, 0.6005], ["O", 0.5484, 0.6412, 0.5591], ["O", 0.9456, 0.3013, 0.7846], ["Zr", 0.8224, 0.0179, 0.46], ["O", 0.6185, 0.347, 0.4789], ["Zr", 0.1657, 0.6317, 0.505], ["Zr", 0.7523, 0.7835, 0.5748], ["Ta", 0.7942, 0.5896, 0.3225], ["Zr", 0.2167, 0.3687, 0.5392], ["Ta", 0.5097, 0.5935, 0.7258], ["O", 0.3324, 0.4776, 0.3471], ["Zr", 0.3684, 0.9774, 0.5353], ["O", 0.8842, 0.8471, 0.7539], ["O", 0.3465, 0.0855, 0.6975], ["Zr", 0.226, 0.0951, 0.76], ["O", 0.3827, 0.7949, 0.5302], ["O", 0.2771, 0.5569, 0.5608], ["Zr", 0.5968, 0.1672, 0.4407], ["Zr", 0.9623, 0.346, 0.4408], ["O", 0.8404, 0.1892, 0.5023], ["O", 0.5501, 0.0292, 0.5038], ["O", 0.2682, 0.3005, 0.6222], ["Ta", 0.2835, 0.6009, 0.3697], ["O", 0.3547, 0.7639, 0.6415], ["O", 0.9732, 0.4771, 0.6234], ["O", 0.2348, 0.687, 0.3192], ["O", 0.6618, 0.3022, 0.7067], ["O", 0.2469, 0.6967, 0.7348], ["Zr", 0.4672, 0.2643, 0.3106], ["O", 0.0543, 0.9334, 0.4383], ["O", 0.7043, 0.5708, 0.5957], ["Ta", 0.5712, 0.1756, 0.654], ["O", 0.5974, 0.7851, 0.7243], ["O", 0.0801, 0.7085, 0.5512], ["O", 0.3045, 0.0451, 0.8982], ["O", 0.0456, 0.0905, 0.3401], ["O", 0.4051, 0.9211, 0.7718], ["O", 0.403, 0.1298, 0.4847], ["Zr", 0.0804, 0.5746, 0.6907], ["O", 0.4903, 0.2713, 0.6183], ["Zr", 0.279, 0.1246, 0.6241], ["O", 0.1021, 0.0514, 0.6671], ["O", 0.9856, 0.1806, 0.4236], ["O", 0.2563, 0.1815, 0.4244], ["O", 0.4487, 0.5919, 0.6501], ["Zr", 0.0825, 0.2378, 0.6666], ["O", 0.882, 0.1317, 0.6674], ["O", 0.6529, 0.6148, 0.7712], ["O", 0.8873, 0.3171, 0.8791], ["O", 0.8411, 0.4412, 0.5383], ["O", 0.9475, 0.5882, 0.2909], ["O", 0.1901, 0.8758, 0.2338], ["O", 0.1405, 0.2773, 0.8503], ["Zr", 0.5067, 0.4645, 0.6089], ["O", 0.1657, 0.9092, 0.3538], ["Zr", 0.1831, 0.2783, 0.3793], ["O", 0.2933, 0.2444, 0.3248], ["O", 0.3583, 0.531, 0.7694], ["O", 0.1239, 0.771, 0.6628], ["Zr", 0.1153, 0.7645, 0.2965], ["O", 0.6404, 0.8143, 0.4676], ["Zr", 0.8888, 0.3033, 0.5698], ["Zr", 0.3241, 0.8811, 0.695], ["O", 0.5291, 0.7625, 0.828], ["Zr", 0.8964, 0.5971, 0.5931], ["O", 0.5526, 0.0106, 0.6834], ["Zr", 0.0356, 0.8602, 0.5164], ["Zr", 0.4925, 0.8573, 0.4505], ["O", 0.1967, 0.0189, 0.5575], ["O", 0.015, 0.6914, 0.8375], ["Zr", 0.9435, 0.4886, 0.8251], ["Zr", 0.9719, 0.8356, 0.681], ["O", 0.4686, 0.4419, 0.2652], ["Zr", 0.715, 0.8367, 0.8044], ["O", 0.8586, 0.6255, 0.6786], ["Zr", 0.6331, 0.6956, 0.3969], ["O", 0.4835, 0.736, 0.3805], ["O", 0.8507, 0.6778, 0.509], ["O", 0.8185, 0.0167, 0.8574], ["O", 0.1185, 0.8879, 0.748], ["O", 0.0041, 0.5571, 0.4525], ["O", 0.1119, 0.4335, 0.3845], ["O", 0.8185, 0.6173, 0.395], ["Zr", 0.4316, 0.3328, 0.4621], ["Ta", 0.4423, 0.7185, 0.5911], ["O", 0.045, 0.2663, 0.5871], ["O", 0.4025, 0.3704, 0.5382], ["Ta", 0.8031, 0.1461, 0.8217], ["O", 0.4811, 0.2129, 0.388], ["Zr", 0.2786, 0.0142, 0.4187], ["Zr", 0.1552, 0.3816, 0.7861], ["O", 0.8334, 0.7924, 0.8521], ["O", 0.0658, 0.4195, 0.5111], ["O", 0.157, 0.5435, 0.8247], ["O", 0.5531, 0.518, 0.4307], ["O", 0.3443, 0.8433, 0.8675], ["O", 0.9378, 0.7983, 0.308], ["O", 0.6671, 0.6534, 0.3208], ["O", 0.4292, 0.9709, 0.4092], ["Zr", 0.7306, 0.4895, 0.738], ["Zr", 0.4386, 0.0321, 0.8369], ["O", 0.2153, 0.8655, 0.4801], ["Zr", 0.8026, 0.5083, 0.465], ["O", 0.7555, 0.4448, 0.8116], ["O", 0.6701, 0.4116, 0.3097], ["O", 0.2898, 0.6746, 0.4402], ["O", 0.7068, 0.2055, 0.6075], ["O", 0.9467, 0.8037, 0.5959], ["O", 0.1203, 0.4155, 0.701], ["O", 0.6769, 0.0353, 0.4218], ["O", 0.8828, 0.9323, 0.5226], ["O", 0.7877, 0.3298, 0.4197], ["O", 0.6385, 0.131, 0.8399], ["Ta", 0.9909, 0.9249, 0.3652], ["O", 0.1134, 0.0113, 0.8339], ["H", 0.5437, 0.5296, 0.2769], ["H", 0.3633, 0.0363, 0.251], ["H", 0.1555, 0.9111, 0.2068], ["H", 0.3913, 0.4394, 0.283], ["H", 0.1165, 0.1857, 0.859], ["H", 0.2663, 0.963, 0.9192], ["H", 0.9656, 0.3217, 0.8961], ["H", 0.2274, 0.0428, 0.8784]]}, "definitions": "The barrier for holes is the channel's valence edge less the insulator's, and that for electrons is the insulator's conduction edge less the channel's. By our own rule, the glass's valence edge passes over one filled level for every 20 anions, which in oxides usually puts it 0.2 to 0.7 eV under the highest, and with nitrogen can put it further. Its conduction edge passes over up to as many empty levels that are spread over fewer than ten atoms.", "run_times": ["r²SCAN and HSE06 on the channel in our DFT code, 2 runs (3 to 12 atoms): 24 to 45 s each on 16 vCPUs (AMD EPYC, Intel Xeon).", "melt, quench and vibrations of the glass with PET-MAD, 6 runs (93 atoms): 1,764 to 1,951 s each on 4 vCPUs (AMD EPYC).", "r²SCAN relaxation of the glass in our DFT code, 6 runs (93 atoms): 109 to 373 s each on 16 vCPUs (AMD EPYC, Intel Xeon).", "levels of the glass in our DFT code, once with HSE06 and twice with dielectric-dependent PBE0, 6 runs (93 atoms): 173 to 375 s each on 16 vCPUs (AMD EPYC).", "melt and quench of the film with PET-MAD, 16 runs (136 atoms): 1,748 to 2,314 s each on 4 vCPUs (AMD EPYC).", "relaxation of the sheet on the film with PET-MAD and D3, 16 runs (172 atoms): 433 to 1,012 s each on 4 vCPUs (AMD EPYC).", "r²SCAN+rVV10 relaxation of the stack in our DFT code, 16 runs (172 atoms): 80 to 228 s each on 16 vCPUs (AMD EPYC, Intel Xeon)."]}